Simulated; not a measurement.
{"formula": "MnAl2O4", "space_group": "Fd-3m", "property": "relaxed structure and ground state", "method": {"name": "RPBE", "program": "dft", "in_general": "The crystal is relaxed with density functional theory in a plane-wave PAW code, using RPBE, a GGA functional, with spin. DFT starts from a learned potential's guess (PET-MAD or PET-OMat) where that lies near the starting structure, and from the starting structure too where the guess goes far. A few collinear magnetic orders are tried wherever a moment survives, and the relaxation keeps the starting symmetry unless such an order lowers it. All this is at 0 K, for perfectly ordered crystals, without zero-point energy, spin–orbit coupling, a Hubbard U or long-range dispersion forces."}, "values": {"volume_Å3_per_atom": 10.35, "density_g_per_cm3": 3.96, "formation_energy_eV_per_atom": -2.399, "band_gap_eV": 2.32, "least_direct_gap_eV": 2.32, "magnetic_order": "antiferromagnetic", "net_spin_moment_μB_per_formula_unit": 0.0, "largest_atomic_spin_moment_μB": 3.92}, "structure": {"origin_choice": 2, "cell": {"a": 8.339}, "sites": [["Mn", "8a", 0.125, 0.125, 0.125], ["Al", "16d", 0.5, 0.5, 0.5], ["O", "32e", 0.2662, 0.2662, 0.2662]], "relaxed_in": "RPBE", "starting_structure": "a calculated one from the Materials Project", "before_relaxation": {"space_group": "Fd-3m", "origin_choice": 2, "cell": {"a": 8.187}, "sites": [["Mn", "8a", 0.125, 0.125, 0.125], ["Al", "16d", 0.5, 0.5, 0.5], ["O", "32e", 0.2664, 0.2664, 0.2664]]}}, "notes_on_the_results": {"notes": ["Relaxed MnAl₂O₄: space group Fd-3m, 14 atoms in the primitive cell, 10.35 Å³ per atom, 3.96 g/cm³", "Neighbours: Mn has 4 O at 2.04 Å [MnO₄ tetrahedron]. Al has 6 O at 1.96 Å [AlO₆ octahedron, angles 82 to 98°]. O has 3 Al at 1.96 Å and 1 Mn at 2.04 Å. The shortest Al–Al distance is 2.95 Å, Mn–Al 3.46 Å and Mn–Mn 3.61 Å.", "Formation energy: −2.399 eV per atom, from α-Mn (space group I-43m, taken as ferrimagnetic, unlike the real metal), fcc Al (space group Fm-3m) and O₂ molecules.", "Magnetism: antiferromagnetic, with no net moment. Spins are opposed in all of the Mn–Mn pairs at 3.61 Å. The spins form alternating (100) layers, 2.1 Å apart. The moments within atomic spheres, whose radii are about 0.4 of each atom's shortest bond and so grow with it, are Mn ±3.92, O ±0.05 μB.", "This is the lowest state found from five collinear starts. On the structure relaxed from parallel spins, rougher runs with fewer k-points give the states these energies in meV per Mn, by the share of Mn–Mn pairs that are opposed: this order (all at 3.61 Å), −41; 3/4 at 3.61 Å, −34; half at 3.61 Å, −26; 1/4 at 3.61 Å, −14.5; parallel, 0. With the full k-points, and relaxed only where that promised a gain, this state lies 41 meV per Mn below parallel spins. This order promised next to none, so its structure is the one to which the parallel start relaxed.", "Band gap (RPBE): 2.32 eV, direct, at Γ. The valence bands are as high at a point near k = (0.24, 0.24, 0.05), to within 0.01 eV. Here k is in the reciprocal axes of the conventional cell."]}, "run_times": {"this_calculation": ["RPBE single point, 8 runs (spin-polarised): from 4 s (14 atoms, 4×4×4 k-mesh) to 8 s (14 atoms, 7×7×7 k-mesh) on 4 vCPUs (AMD EPYC), summing to 44 s.", "RPBE relaxation (14 atoms, 4×4×4 k-mesh, spin-polarised, 5 steps): 6 s on 4 vCPUs (AMD EPYC).", "RPBE single point with band energies, 2 runs (14 atoms, 7×7×7 k-mesh, spin-polarised): 11 s (bands at 9 k-points) and 12 s (bands at 33 k-points) on 4 vCPUs.", "Together these used 4.9 vCPU-minutes."]}}